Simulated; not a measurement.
{"formula": "Sc8CTe4S3", "space_group": "R-3m", "property": "band gap", "method": {"name": "HSE06, without phonons or spin–orbit coupling, but for the values that name the coupling", "program": "dft", "known_error": "In our tests HSE06 closed several narrow gaps, of up to 0.3 eV, and an optical one of 0.75 eV. A zero can also be false where the real crystal has a lower symmetry."}, "notes": ["The calculation keeps the crystal's symmetry, so it could miss a gap that needs orbitals or charges to order, or atoms to pair."], "values": {"band_gap_eV": 0.0, "band_gap_with_spin_orbit_eV": 0.0}, "structure": {"cell": {"a": 7.621, "c": 19.697}, "sites": [["Sc", "6c", 0, 0, 0.2663], ["Sc", "18h", 0.1507, 0.8493, 0.0637], ["C", "3a", 0, 0, 0], ["Te", "3b", 0, 0, 0.5], ["Te", "9d", 0.5, 0, 0.5], ["S", "9e", 0.5, 0, 0]], "relaxed_in": "r²SCAN", "starting_structure": "a calculated one from the Alexandria database"}, "ground_state": {"method": "r²SCAN", "program": "dft", "energy_above_hull_meV_per_atom": 50, "band_gap_eV": 0.0, "band_gap_with_spin_orbit_eV": 0.0, "magnetic_order": "none"}, "notes_on_the_results": {"notes": ["When HSE06 is made self-consistent with spin–orbit coupling, there is still no gap."]}, "run_times": {"this_property": ["HSE06 single point with band energies (16 atoms, 4×4×4 k-mesh, bands at 4 k-points): 52 s on 16 vCPUs (AMD EPYC).", "r²SCAN+SOC single point with band energies (16 atoms, 108 k-points, with a search for the band edges over many further k-points): 40 s on 16 vCPUs (AMD EPYC).", "HSE06+SOC single point with band energies (16 atoms, 4×4×4 k-mesh, bands at 2 k-points): 5.4 min on 32 vCPUs (AMD EPYC).", "Together these used 3.3 vCPU-hours."]}}